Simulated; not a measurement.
{"formula": "Ca3Mg4", "space_group": "I4/mmm", "property": "relaxed structure and formation energy", "method": {"name": "r²SCAN", "program": "dft", "known_error": "On alloys and other crystals with few anions or none in our tests, it missed measured formation enthalpies by 0.05 eV per atom and volumes by 1.5% on average. Its competing phases and elements may have used any of our builds. Put on one zero, their energies agreed within 0.13 meV per atom in nine of ten, but about one magnetic run in fifty ended in another state."}, "notes": ["A learned potential took the relaxation's first steps, and DFT finished it. No distortion of lower symmetry was looked for, except any that an order of spins or orbitals brings, so the crystal may be unstable against one.", "The hull is built from a list of measured and predicted phases of these elements, in the same method. Most of those were relaxed by a learned potential and then loosely by DFT, which in a few left the potential's cell as it was.", "The states at the Fermi level are averaged over about 0.1 eV.", "A label such as Ca1 counts that element's sites, in the structure's order.", "The formation energy is relative to fcc Ca and hcp Mg.", "Our list of phases has no other structure of this formula, so none was compared."], "values": {"formation_energy_eV_per_atom": -0.045, "energy_above_hull_meV_per_atom": 67, "cohesive_energy_eV_per_atom": 1.92, "band_gap_eV": 0.0, "states_at_fermi_level_per_eV_per_atom": 0.53, "unenhanced_sommerfeld_coefficient_mJ_per_K2_per_mol_of_atoms": 1.25, "density_g_per_cm3": 1.71, "volume_Å3_per_atom": 30.22, "magnetic_order": "none", "dimensions_of_bonding": 3, "is_polar": false, "nearest_neighbours_Å": {"Mg–Mg": 3.09, "Ca–Mg": 3.46}, "neighbours": {"Ca1": "10 Mg (8 at 3.46 and 2 at 3.88 Å) and 4 Ca at 3.72 Å", "Ca2": "5 Mg (4 at 3.47 and 1 at 3.88 Å) and 8 Ca (4 at 3.72 and 4 at 4.00 Å)", "Mg1": "4 Mg at 3.09 Å and 5 Ca (4 at 3.47 and 1 at 3.88 Å) [4 more Mg at 3.72 Å]", "Mg2": "4 Mg at 3.09 Å and 5 Ca (4 at 3.46 and 1 at 3.88 Å) [4 more Mg at 3.72 Å]"}, "lowest_mixture_of_other_formulas": [{"formula": "CaMg2", "space_group": "P6_3/mmc", "share_of_atoms": 0.857, "formation_energy_eV_per_atom": -0.131, "structure_is_from": "the Materials Project"}, {"formula": "Ca", "share_of_atoms": 0.143}], "energy_above_that_mixture_meV_per_atom": 67}, "structure": {"cell": {"a": 3.721, "c": 30.558}, "sites": [["Ca", "2a", 0, 0, 0], ["Ca", "4e", 0, 0, 0.2992], ["Mg", "4e", 0, 0, 0.1269], ["Mg", "4e", 0, 0, 0.4264]], "relaxed_in": "r²SCAN", "before_relaxation": {"source": "a calculated one from the Alexandria database", "space_group": "I4/mmm", "cell": {"a": 3.742, "c": 30.231}, "sites": [["Ca", "2a", 0, 0, 0], ["Ca", "4e", 0, 0, 0.2988], ["Mg", "4e", 0, 0, 0.1276], ["Mg", "4e", 0, 0, 0.4264]]}}, "notes_on_the_results": {"notes": ["No moments survive from a start with parallel spins."]}, "run_times": {"relaxation_and_ground_state": ["The learned potential PET-MAD, first guess at the structure, which DFT may not use (7 atoms): 14 s on 4 vCPUs (AMD EPYC).", "r²SCAN single point, 3 runs (7 atoms): from 6 s (200 k-points, light settings) to 19 s (200 k-points, spin-polarised, light settings) on 4 vCPUs (AMD EPYC), summing to 36 s.", "r²SCAN relaxation (7 atoms, 200 k-points, 5 steps): 19 s on 4 vCPUs (AMD EPYC).", "r²SCAN relaxation (7 atoms, 400 k-points, 6 steps): 8 s on 16 vCPUs (AMD EPYC).", "r²SCAN single point with band energies (7 atoms, 256 k-points, bands at 151 k-points): 10 s on 16 vCPUs (AMD EPYC).", "Together these used 9.4 vCPU-minutes."]}}